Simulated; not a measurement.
{"formula": "C7H15N3O5", "space_group": "P2_1", "property": "spin–orbit splittings at the band edges", "method": {"name": "r²SCAN with spin–orbit coupling", "program": "dft", "known_error": "In our tests on 11 semiconductors with no atom heavier than tellurium, r²SCAN's split-off energies were typically 5% under the measured ones (in Carrier and Wei, arXiv:cond-mat/0403409), while its gaps are usually too narrow, and its spin splittings have had only one test against measurement (Sakano et al., arXiv:1205.3005)."}, "notes": ["The bands, and so the gap, were made self-consistent with spin–orbit coupling, with no atom moved.", "Coordinates of k are in the reciprocal axes of the conventional cell.", "The remaining notes are on the crystal's structure and ground state.", "In a crystal of molecules, the gap in r²SCAN+rVV10 was typically 35 to 45% narrower than by G₀W₀ in our tests."], "structure": {"cell": {"a": 7.623, "b": 5.313, "c": 12.057, "beta": 103.03}, "sites": [["C", "2a", 0.0959, 0.005, 0.2519], ["C", "2a", 0.2148, 0.0154, 0.7307], ["C", "2a", 0.2273, 0.1981, 0.9155], ["C", "2a", 0.2523, 0.1873, 0.2853], ["C", "2a", 0.3025, 0.4107, 0.9982], ["C", "2a", 0.3258, 0, 0.642], ["C", "2a", 0.3394, 0.2308, 0.1852], ["H", "2a", -0.011, 0.3934, 0.4856], ["H", "2a", -0.0007, 0.0797, 0.1788], ["H", "2a", 0.0291, 0.9791, 0.3222], ["H", "2a", 0.0757, 0.0587, 0.6877], ["H", "2a", 0.1226, 0.4429, 0.1065], ["H", "2a", 0.1433, 0.8233, 0.2277], ["H", "2a", 0.1653, 0.5432, 0.5291], ["H", "2a", 0.2078, 0.3646, 0.3151], ["H", "2a", 0.2152, 0.8277, 0.7678], ["H", "2a", 0.2535, 0.5914, 0.96], ["H", "2a", 0.3301, 0.0182, 0.4461], ["H", "2a", 0.3776, 0.3235, 0.8055], ["H", "2a", 0.4491, 0.4131, 0.0129], ["H", "2a", 0.4493, 0.9226, 0.3537], ["H", "2a", 0.4892, 0.2052, 0.4134], ["O", "2a", 0.1186, 0.0429, 0.9371], ["O", "2a", 0.1196, 0.3763, 0.5048], ["O", "2a", 0.2652, 0.8531, 0.5583], ["O", "2a", 0.471, 0.1157, 0.6543], ["O", "2a", 0.4813, 0.1247, 0.1796], ["N", "2a", 0.2494, 0.3849, 0.1046], ["N", "2a", 0.2847, 0.1958, 0.8188], ["N", "2a", 0.3885, 0.0792, 0.3806]], "relaxed_in": "r²SCAN+rVV10", "starting_structure": "a measured one from the Crystallography Open Database"}, "values": {"r²SCAN_gap_without_the_coupling_eV": 5.43, "r²SCAN_gap_with_the_coupling_eV": 5.43, "valence_top_at": "near k = (0.04, 0, 0.21)", "conduction_bottom_at": "near k = (0.04, 0, 0.21)", "valence_spin_splitting_meV": 0, "valence_spin_splitting_coefficient_α_eV_Å": "under 0.05", "conduction_spin_splitting_meV": 1}, "ground_state": {"method": "r²SCAN+rVV10", "program": "dft", "energy_above_hull_meV_per_atom": 109, "magnetic_order": "none"}, "notes_on_the_results": {"notes": ["Without the coupling, neither edge is a threefold level that lies clear of the other bands, so no split-off energy is given.", "Spins at the valence edge: the band's two branches lie within 1 meV of each other. Near Γ they have no splitting that is linear in k, or one with a coefficient under 0.05 eV Å.", "Spins at the conduction edge: the band's two branches lie within 1 meV of each other. The edge lies 0.124 Å⁻¹ from Γ, where time reversal makes them meet, and 1.6 meV lower than the band there. That is more than the splitting, so the edge has been moved by something else, and no linear coefficient describes it."]}, "run_times": {"this_property": ["r²SCAN single point, 2 runs (60 atoms): 6 s (18 k-points) and 22 s (80 k-points) on 16 vCPUs (AMD EPYC).", "r²SCAN single point with band energies, 2 runs (60 atoms, 18 k-points): 11 s (bands at 7 k-points) and 33 s (bands at 72 k-points) on 16 vCPUs (AMD EPYC).", "r²SCAN+SOC single point with band energies (60 atoms, 18 k-points, with a search for the band edges over many further k-points): 2.0 min on 16 vCPUs (AMD EPYC).", "Together these used 51 vCPU-minutes."]}}